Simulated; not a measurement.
{"formula": "CaAc2TcO6", "space_group": "P2_1/c", "property": "magnetic ground state among collinear orders", "method": {"name": "r²SCAN", "program": "dft", "known_error": "On insulators without a U in our tests, it told rightly whether a magnet has a net moment or is an antiferromagnet in 124 of 135, missed measured ordered moments by 0.4 μB on average, and gave an order to 9 of 22 that really have none."}, "notes": ["The moments are spins alone, and a site's is that within a sphere whose radius is about 0.4 of its atom's shortest bond. That holds only a third to three quarters of a 4d or 5d ion's spin.", "A label such as O1 counts that element's sites, in the structure's order.", "The values with spin–orbit coupling rest on a further run, with no atom moved and the spins started along c. All the others leave it out."], "caution": "Some of these results are doubtful; see the notes after them.", "values": {"magnetic_order": "antiferromagnetic", "kind_of_order_is_decided_in_this_method": true, "net_moment_μB_per_formula_unit": 0.0, "site_moments_μB": {"Tc": [1.71, -1.71], "O1": [0.07, -0.07], "O2": [0.07, -0.07], "O3": [0.06, -0.06]}, "with_spin_orbit": {"sizes_of_spin_moments_μB": {"Tc": 1.71}}, "without_it_on_the_same_k_points": {"sizes_of_spin_moments_μB": {"Tc": 1.71}}, "list_of_orders": [{"order": "the ground state's order (spins opposed in all of the Tc–Tc pairs at 5.85 Å, half at 5.88 Å and all at 5.97 Å)", "energy_meV_per_magnetic_atom": -9.7}, {"order": "spins opposed in none of the Tc–Tc pairs at 5.85 Å, all at 5.88 Å and none at 5.97 Å", "energy_meV_per_magnetic_atom": -9.3}, {"order": "spins opposed in none of the Tc–Tc pairs at 5.85 Å, half at 5.88 Å and all at 5.97 Å", "energy_meV_per_magnetic_atom": -8.9}, {"order": "spins opposed in all of the Tc–Tc pairs at 5.85 Å, all at 5.88 Å and none at 5.97 Å", "energy_meV_per_magnetic_atom": -7.8}, {"order": "parallel spins", "energy_meV_per_magnetic_atom": 0}]}, "structure": {"cell": {"a": 5.847, "b": 5.971, "c": 10.142, "beta": 124.94}, "sites": [["Ca", "2a", 0, 0, 0], ["Ac", "4e", 0.2602, 0.0456, 0.7497], ["Tc", "2d", 0.5, 0, 0.5], ["O", "4e", 0.175, 0.0304, 0.2659], ["O", "4e", 0.268, 0.6922, 0.0463], ["O", "4e", 0.3622, 0.2219, 0.0511]], "relaxed_in": "r²SCAN", "starting_structure": "a calculated one from the Alexandria database"}, "ground_state": {"method": "r²SCAN", "program": "dft", "energy_above_hull_meV_per_atom": 0}, "notes_on_the_results": {"notes": ["By their coarse meshes of k-points, the list's energies can be several meV off.", "Spins are opposed in all of the Tc–Tc pairs at 5.85 Å and in half at 5.88 Å. The spins form alternating (1 1 −1) layers, 4.2 Å apart.", "This is the lowest state found from nine collinear starts. The list's distances and energies, per Tc, are from rougher runs with fewer k-points, on the structure relaxed from parallel spins. With the full k-points, and relaxed only where that promised a gain, this state lies 9.7 meV per Tc below parallel spins. Relaxing this order promised next to no gain, so its structure is the one to which the parallel start relaxed. The list leaves out further states, from −6.4 up.", "Without a U, the gap in r²SCAN of a compound with moments on an open d shell can be several times too narrow."]}}